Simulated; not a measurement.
{"formula": "Rh2FeIn", "space_group": "P4/mmm", "property": "magnetic ground state among collinear orders", "method": {"name": "r²SCAN", "program": "dft", "known_error": "On metals of V to Ni other than oxides and halides in our tests, it told rightly whether a magnet has a net moment or is an antiferromagnet in 82 of 96, made strong magnets' net moments 14% too large on average, and gave moments to 13 of 22 that have no magnetic order. Its competing phases and elements may have used any of our builds. Put on one zero, their energies agreed within 0.13 meV per atom in nine of ten, but about one magnetic run in fifty ended in another state."}, "notes": ["The moments are spins alone, and a site's is that within a sphere whose radius is about 0.4 of its atom's shortest bond.", "r²SCAN puts the magnetic metals Cr, Fe and Co too low in energy beside many of their compounds, so one that has been made can seem unstable, most of all where that element is among its competing phases.", "Plain r²SCAN's moments in the antiferromagnetic metals that we tested were about right where the measured ones are large, but 1 to 2 μB too high where those are about 2 μB or less. Plain r²SCAN also gives moments, small or large, to many metals that have no magnetic order."], "caution": "Some of these results are doubtful; see the notes after them.", "structure": {"cell": {"a": 4.349, "c": 3.15}, "sites": [["Rh", "2e", 0, 0.5, 0.5], ["Fe", "1a", 0, 0, 0], ["In", "1c", 0.5, 0.5, 0]], "relaxed_in": "r²SCAN", "starting_structure": "a calculated one from the Alexandria database"}, "values": {"magnetic_order": "antiferromagnetic", "kind_of_order_is_decided_in_this_method": true, "net_moment_μB_per_formula_unit": 0.0, "site_moments_μB": {"Fe": [3.49, -3.49]}, "list_of_orders": [{"order": "the ground state's order (spins opposed in all of the Fe–Fe pairs at 3.14 Å and none at 4.37 Å)", "energy_meV_per_magnetic_atom": -26}, {"order": "spins opposed in none of the Fe–Fe pairs at 3.14 Å and all at 4.37 Å", "energy_meV_per_magnetic_atom": -3.9}, {"order": "parallel spins", "energy_meV_per_magnetic_atom": 0}, {"order": "spins opposed in half of the Fe–Fe pairs at 3.14 Å and none at 4.37 Å", "energy_meV_per_magnetic_atom": 16.7}]}, "ground_state": {"method": "r²SCAN", "program": "dft", "energy_above_hull_meV_per_atom": 50}, "notes_on_the_results": {"notes": ["By their coarse meshes of k-points, the list's energies can be several meV off.", "Another structure of this formula, one from the Materials Project in space group Fm-3m, lies 31 meV per atom below the crystal.", "Spins are opposed in all of the Fe–Fe pairs at 3.15 Å and in none at 4.35 Å. The spins form alternating (001) layers, 3.2 Å apart.", "This is the lowest state found from 11 collinear starts. The list's distances and energies, per Fe, are from rougher runs with fewer k-points, on the structure relaxed from parallel spins. With the two compared states relaxed and with the full k-points, this state lies 25 meV per Fe below parallel spins. The list leaves out further states, from +46 up."]}}